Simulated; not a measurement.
{"formula": "Sc2Co2Al", "space_group": "Cmmm", "property": "magnetic ordering temperature, exchange couplings and magnons", "method": {"name": "r²SCAN linear response, with a classical Monte Carlo", "program": "The DFT code and UppASD 6.0.2"}, "notes": ["The spins are turned slightly, with all the electrons free to relax, and the energy is mapped on E = −Σ J e·e over pairs of unit vectors, so a positive J favours parallel spins.", "The Curie–Weiss temperature is much rougher than an ordering temperature, and can have the wrong sign where couplings compete.", "A coupling's neighbours are the number of such pairs that an atom of its first site has, on average.", "The remaining notes are on the crystal's structure and ground state.", "r²SCAN puts the magnetic metals Cr, Fe and Co too low in energy beside many of their compounds, so one that has been made can seem unstable, most of all where that element is among its competing phases.", "r²SCAN can give a metal moments that are too large, or that the real one lacks, and can choose the wrong order."], "caution": "Some of these results are doubtful; see the notes after them.", "structure": {"cell": {"a": 3.616, "b": 13.521, "c": 3.385}, "sites": [["Sc", "4i", 0, 0.1304, 0], ["Co", "4j", 0, 0.3037, 0.5], ["Al", "2c", 0.5, 0, 0.5]], "relaxed_in": "r²SCAN", "starting_structure": "a guess, made by putting other elements into a structure that a learned potential had relaxed, and scaling its cell"}, "values": {"curie_temperature_K": 540, "mean_field_temperature_K": 810, "curie_weiss_temperature_K": 810, "model_keeps_the_order": true, "magnon_bandwidth_meV": 955, "spin_wave_stiffness_meV_Å2": 885, "exchange_stiffness_pJ_per_m": 7.2, "mean_spins_with_what_they_induce_μB": {"Co": 0.84}, "chief_couplings": [{"pair": "Co–Co", "distance_Å": 2.32, "neighbours": 2, "J_meV": 48.7}, {"pair": "Co–Co", "distance_Å": 3.38, "neighbours": 2, "J_meV": 40.2}, {"pair": "Co–Co", "distance_Å": 3.62, "neighbours": 2, "J_meV": 12.1}, {"pair": "Co–Co", "distance_Å": 4.1, "neighbours": 4, "J_meV": -6.5}, {"pair": "Co–Co", "distance_Å": 5.31, "neighbours": 1, "J_meV": 8.8}, {"pair": "Co–Co", "distance_Å": 5.62, "neighbours": 2, "J_meV": 7.4}]}, "ground_state": {"method": "r²SCAN", "program": "dft", "energy_above_hull_meV_per_atom": 112, "magnetic_order": "ferromagnetic"}, "notes_on_the_results": {"notes": ["In this calculation it is a metal. The moment on Sc (0.30 μB) counts as induced, and not as a spin. Induced moments are by Hirshfeld's partitioning.", "All of one atom's couplings add up to: Co +209 meV. The model fades them out between 12 and 24 Å, and each sum is of the faded ones, though the chief couplings are given whole.", "In the model this order is stable against every small turn, so no spiral, canting or other order lies lower.", "Moments this small change their size as they turn, which the model leaves out, so the temperatures may be wrong by a factor of two or more.", "The magnons are from linear spin-wave theory without anisotropy. Their stiffness is the geometric mean of three principal values that run from 470 to 1400 meV Å². The higher magnons would be broadened by the electrons' spin flips. The model holds these small moments at a fixed size, so its magnons may be far off.", "The response is on a k-mesh of 1,280 points, with a smearing of 0.1 eV.", "A metal's distant couplings converge slowly. In our test on 142 metals of up to 16 atoms, by the force theorem, a k-mesh 1.5 times as fine, with the couplings faded out by 36 Å, changed the mean-field temperature by a median 1%. It changed those stiffnesses and magnon speeds that we would give as values by a median 3%, and one in ten by over 14%, and it reversed the order's stability against small turns in 9 of the metals.", "The remaining notes are on the crystal's structure and ground state.", "Another structure of this formula, one from OQMD in space group Immm, lies 75 meV per atom below the crystal."]}, "run_times": {"this_property": ["r²SCAN single point (5 atoms, 160 k-points, spin-polarised, light settings): 6 s on 4 vCPUs (Intel Xeon).", "r²SCAN single point with exchange couplings (5 atoms, 1,280 k-points, spin-polarised): 6.8 min on 8 vCPUs (Intel Xeon).", "UppASD, classical Heisenberg Monte Carlo temperature scan with the model's ground state and spin waves (2 spins and 1,402 couplings per cell, supercells of some thousands of spins): 4.2 min on 4 vCPUs (Intel Xeon).", "Together these used 71 vCPU-minutes."]}}